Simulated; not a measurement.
{"formula": "Gd2ThP3", "space_group": "Immm", "property": "electric field gradients and quadrupole couplings", "method": {"name": "r²SCAN", "program": "dft", "known_error": "In our tests on 74 crystals, none a known magnet or with a U, 83 quadrupole couplings lay typically 10% from the measured ones, but small ones can be far off, and in four salts with nearly degenerate d orbitals Fe's Mössbauer splittings were mostly 1.6 to 3 times too large."}, "notes": ["The gradients are for atoms at rest. Vzz is the tensor's principal value of largest size. A coupling is the size of eQVzz/h, for the isotope's tabulated quadrupole moment Q (Stone, IAEA, INDC(NDS)-0833, 2021). A site's number counts its element's sites in the structure's order.", "Spin–orbit coupling is left out, which can move the gradients at and beside Gd and Th. In our tests it moved some heavy elements' by next to nothing, and Bi's in Bi₂Se₃ by over half.", "The gradient at Gd is less sure than the known error says: in our tests on three metals, Gd's was 0.4 to 1.6 times the measured one.", "We haven't compared a gradient at Th with measurement, so the known error doesn't cover it.", "The gradients are those of the magnetic state, whose order, uneven filling of the orbitals or slight distortion can give a site a gradient or an asymmetry that the structure's symmetry forbids. Where it makes a site's atoms differ, the largest is given. An NQR line leaves out the hyperfine field of that order, which would split it.", "The remaining notes are on the crystal's structure and ground state.", "r²SCAN can choose the wrong magnetic order in a metal."], "caution": "Some of these results are doubtful; see the notes after them.", "structure": {"cell": {"a": 4.098, "b": 5.79, "c": 12.261}, "sites": [["Gd", "4i", 0, 0, 0.3331], ["Th", "2a", 0, 0, 0], ["P", "2d", 0.5, 0, 0.5], ["P", "4j", 0.5, 0, 0.1682]], "relaxed_in": "r²SCAN", "starting_structure": "a guess, made by putting other elements into another crystal's structure, and relaxing or resizing it with learned potentials"}, "values": {"sites": {"Gd": {"Vzz_1e21_V_per_m2": -0.62, "asymmetry": 0.94, "Vzz_axis": "along c", "isotope": "155Gd", "quadrupole_coupling_size_MHz": 19.1, "highest_NQR_line_MHz": 10.9}, "Th": {"Vzz_1e21_V_per_m2": 2.33, "asymmetry": 0.51, "isotope": "229Th", "quadrupole_coupling_size_MHz": 175, "highest_NQR_line_MHz": 50.2}, "P1": {"Vzz_1e21_V_per_m2": -1.86, "asymmetry": 0.08}, "P2": {"Vzz_1e21_V_per_m2": 1.04, "asymmetry": 0.08}}}, "ground_state": {"method": "r²SCAN", "program": "dft", "energy_above_hull_meV_per_atom": 0, "magnetic_order": "antiferromagnetic"}, "notes_on_the_results": {"notes": ["At Th, P1 and P2, a coarser mesh of k-points may change the gradient by up to a quarter, or by 0.04 × 10²¹ V/m² where it is small.", "Where the asymmetry is near 1, Vzz's sign and axis say little."]}, "run_times": {"this_property": ["r²SCAN single point with electric field gradients, 2 runs (12 atoms, spin-polarised): 16 s (288 k-points) and 52 s (735 k-points) on 16 vCPUs."]}}